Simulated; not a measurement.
{"formula": "EuPd2", "space_group": "Fd-3m", "property": "Mössbauer parameters", "of": {"nucleus": "151Eu"}, "method": {"name": "r²SCAN", "program": "dft", "known_error": "In our tests its isomer shifts missed 26 measured ones by 1.3 mm/s on average, of a range of 14."}, "notes": ["The parameters are for atoms at rest. Velocities are for the γ ray of 21.54 keV.", "The isomer shift is against EuF₃, from the density at the nucleus by a straight line that is fitted to the measured shifts of 26 sites. It spreads the shifts of Eu(II) about half as widely again as they are measured. For Eu(III) it has held only in oxides and a fluoride. Beside Cl and Br, r²SCAN left that ion partly divalent, and its shift 4 mm/s too low.", "In a metal, Eu that is really trivalent or of intermediate valence can come out too nearly divalent, with a shift that is several mm/s too low.", "The remaining notes are on the crystal's structure and ground state.", "r²SCAN puts Eu's filled 4f levels too high, which narrows the gap of a compound of divalent Eu or closes it, and its volume can be 5% too small.", "r²SCAN can choose the wrong magnetic order in a metal."], "structure": {"origin_choice": 2, "cell": {"a": 7.762}, "sites": [["Eu", "8a", 0.125, 0.125, 0.125], ["Pd", "16d", 0.5, 0.5, 0.5]], "relaxed_in": "r²SCAN", "starting_structure": "a calculated one from the Materials Project"}, "values": {"sites": {"Eu": {"isomer_shift_mm_per_s": -6.4, "quadrupole_coupling_mm_per_s": 0}}}, "ground_state": {"method": "r²SCAN", "program": "dft", "energy_above_hull_meV_per_atom": 0, "magnetic_order": "ferromagnetic"}, "notes_on_the_results": {"notes": ["No hyperfine field is given, since in our tests at Eu and Gd its contact part was 3 to 8 times the whole measured field."]}, "run_times": {"this_property": ["r²SCAN single point with electric field gradients (6 atoms, 15×15×15 k-mesh, spin-polarised): 26 s on 16 vCPUs (AMD EPYC).", "r²SCAN single point with electric field gradients (6 atoms, 12×12×12 k-mesh, spin-polarised): 41 s on 4 vCPUs (AMD EPYC).", "Together these used 9.7 vCPU-minutes."]}}